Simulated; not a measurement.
{"what": "Modifying a surface, as before an etch: added HCl, on bare Si(111), with adatoms and rest atoms (2×2)", "coverage": "1 HCl molecule in the cell, which is 0.7 per nm², or 1/12 for each (1×1) cell of the unreconstructed face", "series": "The coverage changes, through 1, 3, 6, 9 and 12 in the cell.", "method": "Plane-wave PAW DFT in our DFT code, with a smooth cutoff centred on 570 eV, a Γ-centred 3×3 mesh, a dipole correction, and Gaussian smearing of 0.02 eV, extrapolated to zero. Slabs and gases were relaxed in r²SCAN+rVV10. RPBE, rev-vdW-DF2 and HSE06 are single points on the r²SCAN+rVV10 structures and lattice, and of those only rev-vdW-DF2 has dispersion. The cell keeps the untreated lattice, so a modified layer can be strained. Energies have no zero-point, thermal or spin–orbit terms, and none is a barrier. Each slab's energy had a search for lower electronic states, spin-polarised ones included (a lighter one in HSE06). Each gas is the lowest of a few shapes, in each functional's own lowest spin, which needn't be the measured ground state.", "starting_surface": "H₁₂Si₇₅, over 153.5 Å². The slab was cut from the bulk crystal, with 3 bilayers, adatoms on T4 sites and an H-capped back. The lowest bilayer and its H are held. The (2×2) pattern is a model of the real face's larger 7×7 reconstruction.", "search": "Basin hopping with short anneals, on the learned potentials PET-MAD-XS and PET-MAD-S (1.6), which have no spin, tried 4,012 structures, with the added atoms on the surface, in its bonds and beneath it. The lowest structures at a neighbouring coverage (after a further search) and with other added elements were also tried here, first on a learned potential. The surface's own atoms could move, but none was added or lost. A structure didn't count if a molecule had come off (but for a hydride that hydrogen bonds hold), if two like added atoms had bonded, if one lay among the held atoms, or if it stood over 6 Å above the starting top. DFT calculated 8 of them and relaxed 7, with PET-MAD-S choosing the optimiser's steps. DFT ranked them without spin, apart from the few that had a search for lower states, and then tried 3 of the others again with spin. The lowest in this cell needn't be the real surface's form, nor one that it can reach.", "known_errors": "This kind's check against measurements passed for structures, and missed for energies and levels. In r²SCAN+rVV10, 25 bond lengths of adatoms on metals, Si and Ge were off by a mean 1.3% (0.03 Å), and the commonest site was right in all 30 layers, though for I on Ni(100) the lowest structure was a rebuilt one, and not the measured overlayer. It overbound H, O, Cl and I on metals by a mean 12% of the bond to the free atom (0.41 eV in 14 cases, against a mark of 8%), and by 28% in the four with a halogen. On those 14, rev-vdW-DF2 erred by 12% and RPBE by 5%. They take the lowest calculated coverage, which can be below the measured one. In r²SCAN+rVV10, eight changes of a work function, ionisation energy or electron affinity were off by a mean 38% (0.51 eV, against a mark of 25%), and 11 of 12 measured signs were right. The largest error was 87% (2.6 eV), for O on diamond, where the search found a rebuilt layer that the real surface needn't have. No binding energy was checked on a semiconductor. Against nine measured enthalpies of reactions among main-group gases, the bare electronic energies were off by a mean 2% (0.16 eV) in r²SCAN+rVV10, 8% in RPBE, 5% in rev-vdW-DF2 and 2% in HSE06. Against four of tungsten's fluorides, which also lack spin–orbit coupling, r²SCAN+rVV10 overbound by a mean 7% (0.9 eV). Removal energies haven't been checked against measurements, and aren't etch rates. They can jump by several eV between coverages, with how well the hole heals. Of about 1,600 whose remaining atoms another calculation also reached, a fifth were over 10% lower with the rest in its lowest known form. RPBE's removal energies can be far below the others'. In one test each on Si, TiN and HfO₂, relaxing the slabs in RPBE at its own volume raised them by 1, 5 and 19% (up to 0.65 eV), which closed under a fifth of that difference. A second search, twice as hard and from another seed, ended over 0.05 eV a cell above or below the first in 3 of 78 plain overlayers, and in 33 of 76 rebuilt layers. Those 33 differed by a median 3% of the mean reaction energy (0.04 eV), and four by over 10%. On the same structures and one k-point, VASP differed from our DFT code by a mean 0.7% in both 173 reaction energies (0.01 eV) and 100 removal energies (0.03 eV). Lower structures can still have been missed. A rebuilt layer's shift of levels depends on the structure that its search ended in, which all the methods share. In 76 such layers a second search moved it by a mean 22% (0.24 eV) in r²SCAN+rVV10, and by up to 2 eV, with a change of sign. It moved 78 plain overlayers' shifts by a mean 4%, and seven of those by 0.05 to 0.5 eV.", "lowest_structure_in_r²SCAN+rVV10": "Back bonds broken in the cell: 6. Added atoms that lie beneath a neighbour: 0. Atoms other than H, N, O, S and halogens that lie over 1.2 Å from the starting places that they best match: 2 Si (up to 3.8 Å). Still whole: 0 of the 1 HCl. New bonds among the surface's own atoms: 6 Si–Si.", "reaction_energies_eV (negative is downhill)": [{"reaction": "HCl(g) → HCl(surface, split or whole)", "mean_from_the_starting_surface": {"r²SCAN+rVV10": -3.07, "RPBE": -2.43, "rev-vdW-DF2": -2.72, "HSE06": -2.97}, "methods_on_its_sign": "they agree"}], "taking_off_an_atom": {"about": "The energy to take one atom of the surface into the gas, alone or with ligands from within 5 Å. PET-MAD-S ranked up to 12 unlike atoms that have enough within that reach, mostly with only their own and the nearest others, and DFT relaxed what the easiest of those left behind. That had no further search, so each value is an upper bound on its reaction's energy in this cell. A lone atom was taken from a modified site. Bonds and moves are net changes, since a like atom can drop into the hole. Only these products were tried.", "from_this_surface": [{"leaves_as": "SiCl(g)", "its_unpaired_electrons_in_r²SCAN+rVV10": 1, "energy_eV": {"r²SCAN+rVV10": 4.85, "RPBE": 4.45, "rev-vdW-DF2": 5.02, "HSE06": 4.6}, "methods_on_the_sign": "they agree", "bonds_cut": {"Si–Si": 4, "Si–Cl": 1}, "its_ligands": "It had none of its 1 ligand, and took 1 from other atoms.", "atoms_tried": 8, "largest_move_of_the_rest_Å": 0.49}], "from_the_starting_surface": [{"leaves_as": "Si(g)", "its_unpaired_electrons_in_r²SCAN+rVV10": 2, "energy_eV": {"r²SCAN+rVV10": 5.23, "RPBE": 4.85, "rev-vdW-DF2": 5.2, "HSE06": 5.11}, "methods_on_the_sign": "they agree", "bonds_cut": {"Si–Si": 4}, "atoms_tried": 5, "largest_move_of_the_rest_Å": 0.53}]}, "the_modified_layer": {"about": "All in r²SCAN+rVV10, as means over each group. For the surface's own atoms, two numbers are the values before and after the modification. Bonds are judged by distance. A back bond joins two of the starting surface's atoms, other than H and terminal groups, and counts as broken once it's 25% longer or another atom has gone into it. ICOHP (more negative for a stronger covalent bond, and not a bond energy) and the bond order ICOBI come from our DFT code's own, still provisional projection, and compare only between bonds of the same elements. Bader's charges are left out where their basins are in doubt. Löwdin's depend on the projection, and show only trends.", "added_atoms": [{"atoms": "1 Cl, bonded to 1 Si", "height_over_those_Å": 2.09, "Bader_charge_e": -0.78, "Löwdin_charge_e": -0.24, "Cl–Si": {"length_Å": 2.089, "ICOHP_eV": -6.71, "ICOBI": 0.86}}, {"atoms": "1 H, bonded to 1 Si", "height_over_those_Å": 1.49, "Bader_charge_e": -0.66, "Löwdin_charge_e": -0.04, "H–Si": {"length_Å": 1.494, "ICOHP_eV": -5.96, "ICOBI": 0.94}}], "lowest_and_highest_added_atom_over_the_starting_top_Å": [0.37, 0.93], "mean_distance_to_the_nearest_like_added_atom_Å": {"H": 13.31, "Cl": 13.31}, "the_surface's_atoms": [{"atoms": "1 Si, bonded to 1 Cl of the added atoms", "rise_Å": 0.12, "Bader_charge_e": [-0.13, 0.61], "change_of_Löwdin_charge_e": 0.32, "back_bonds_an_atom": {"before": 4.0, "kept": 3.0, "broken": 1.0}, "kept_back_bonds": {"to": "Si", "length_Å": [2.398, 2.372], "ICOHP_eV": [-5.01, -5.42], "ICOBI": [0.873, 0.897]}}, {"atoms": "1 Si, bonded to 1 H of the added atoms", "rise_Å": -0.42, "Bader_charge_e": [0.35, 0.71], "change_of_Löwdin_charge_e": 0.34, "back_bonds_an_atom": {"before": 3.0, "kept": 3.0}, "kept_back_bonds": {"to": "Si", "length_Å": [2.354, 2.371], "ICOHP_eV": [-5.51, -5.42], "ICOBI": [0.965, 0.93]}}], "broken_back_bonds_in_the_cell": 6, "the_cell's_net_and_summed_absolute_moments_μB": {"after": [-0.0, 1.5]}}, "levels_eV": {"about": "The edges are the highest filled and lowest empty levels on the mesh, from the vacuum over the top face. The whole slab's are often states of its untreated back, so the upper half's take only levels with a third or more of their weight above about the starting slab's middle, and can jump by 1 eV or more as a level crosses that share. They are a thin slab's, which may be surface states, and aren't the bulk's ionisation energy or electron affinity.", "edges": {"r²SCAN+rVV10": {"before": {"whole_slab": [-5.07, -4.35], "upper_half": [-5.07, -4.35]}, "after": {"whole_slab": [-4.77, -4.49], "upper_half": [-4.77, -4.49]}}, "HSE06": {"before": {"whole_slab": [-5.21, -4.15], "upper_half": [-5.21, -4.15]}, "after": {"whole_slab": [-4.9, -4.36], "upper_half": [-4.9, -4.36]}}}, "rise_of_the_vacuum_level_over_the_held_atoms'_potential": {"r²SCAN+rVV10": 0.05, "RPBE": 0.07, "rev-vdW-DF2": 0.07, "HSE06": 0.09}}, "other_structures": {"others_that_r²SCAN+rVV10_relaxed_to_within_0.01_to_0.2_eV_a_cell": 0, "some_with_other_sites_or_bonds (which needn't be the next lowest)": [{"r²SCAN+rVV10_energy_above_this_one_eV_a_cell": 0.31, "added_atoms": "1 Cl bonded to 1 Si; 1 H bonded to 1 Si. Broken bonds of the surface's own: 0."}, {"r²SCAN+rVV10_energy_above_this_one_eV_a_cell": 0.35, "added_atoms": "1 Cl bonded to 1 Si; 1 H bonded to 1 Si. Broken bonds of the surface's own: 6. New ones: 5."}]}, "structure": {"about": "Relaxed in r²SCAN+rVV10, in Cartesian Å, and without its 60 deepest atoms.", "cell": [[13.315, 0.0, 0.0], [-6.657, 11.531, 0.0], [0.0, 0.0, 29.0]], "added": ["Cl 8.90 0.04 12.66", "H 8.86 3.81 12.10"], "others": ["Si 4.45 7.65 11.97", "Si -2.20 7.73 11.97", "Si 1.11 1.92 11.77", "Si 5.57 1.93 10.99", "Si 8.85 3.82 10.61", "Si 8.86 0.03 10.57", "Si 5.47 9.40 10.54", "Si -1.19 5.97 10.54", "Si 2.43 7.66 10.54", "Si -4.23 7.71 10.54", "Si -1.20 9.49 10.53", "Si 5.45 5.89 10.53", "Si -0.97 1.93 10.49", "Si 2.14 0.13 10.46", "Si 2.14 3.71 10.46", "Si 4.46 0.09 9.94", "Si 4.47 3.76 9.94", "Si 1.11 5.78 9.94", "Si 7.76 9.59 9.94", "Si 7.78 5.82 9.91", "Si 1.12 9.55 9.90", "Si -2.20 3.91 9.90", "Si 4.47 11.47 9.88", "Si 7.65 1.93 9.84", "Si -2.20 7.73 9.37", "Si 4.46 7.65 9.36", "Si 1.09 1.92 9.34"]}, "run_times": ["r²SCAN+rVV10 relaxation of the starting surface in our DFT code, with other functionals' single points (87 atoms): 509 s on 16 vCPUs (AMD EPYC).", "r²SCAN+rVV10 relaxations of a gas in our DFT code, with other functionals' single points, 3 runs (1 to 2 atoms): 291 to 470 s each on 8 vCPUs (AMD EPYC).", "r²SCAN+rVV10 relaxations with the treatment undone, in our DFT code (87 atoms): 365 s on 16 vCPUs (AMD EPYC 9755).", "r²SCAN+rVV10 relaxations of the surfaces that products leave behind, in our DFT code, with other functionals' single points, 3 runs (86 to 87 atoms): 1,273 to 9,450 s each on 16 vCPUs (AMD EPYC, Intel Xeon).", "HSE06 single points in our DFT code, from r²SCAN+rVV10's states, 3 runs (87 atoms): 41 to 68 s each on one H100.", "basin hopping on the learned potentials PET-MAD-XS and PET-MAD-S (1.6), 3 runs (89 atoms): 761 to 1,288 s each on 16 vCPUs (AMD EPYC, Intel Xeon).", "r²SCAN+rVV10 relaxations of a coverage's candidates in our DFT code, with other functionals' single points, 2 runs (89 atoms): 2,797 to 7,190 s each on 16 vCPUs (AMD EPYC, Intel Xeon).", "relaxations with a learned potential, and not DFT, 4 runs (89 atoms): 1 s each on one shared H100."]}